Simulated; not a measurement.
{"title": "On β-ZrF₄(100) with one added ZrF₄ unit, one Zr atom takes 1 hfac in exchange for the surface's halide", "sort": "ligand exchange", "process": "A model of a step in thermal atomic layer etching. Materials and reagents are varied systematically, so this pair needn't be a known or workable etch.", "surface": "β-ZrF₄(100) with one added ZrF₄ unit. The reacting atom is the added Zr. As prepared it has 6 F as neighbours, of which 2 F are terminal. But the starting surface here is a rebuilt form that a search found, 0.06 eV below the prepared one in r²SCAN+rVV10, in which the Zr atom has 6 F as neighbours.", "notation": "Each energy is that of its equation's right side less the left, so it's negative where energy is released. What isn't in square brackets is a gas. hfac is hexafluoroacetylacetonate.", "series": [{"series": "On fluorides and fluorinated surfaces, a metal atom takes 1 hfac in exchange for the surface's halide", "what_changes": "the surface", "here": "β-ZrF₄(100) with one added ZrF₄ unit"}, {"series": "On surfaces of ZrF₄, a metal atom takes 1 hfac in exchange for the surface's halide", "what_changes": "the face or the site", "here": "β-ZrF₄(100) with one added ZrF₄ unit"}, {"series": "On β-ZrF₄(100) with one added ZrF₄ unit, one Zr atom takes 1 of an anionic ligand in exchange for the surface's halide", "what_changes": "the ligand", "here": "hfac"}, {"series": "On β-ZrF₄(100) with one added ZrF₄ unit, one Zr atom takes one hfac after another", "what_changes": "their number", "here": 1}], "method": {"slab": "The slab was cut from the crystal, at r²SCAN+rVV10's lattice, as a stoichiometric and nonpolar one whose ending the learned potential PET-MAD chose. Both its sides were relaxed in r²SCAN+rVV10 before its lowest atoms were held. One formula unit was then put on top, in the lowest place that the potential found, as a model of a rough surface. A search with that potential then led to a lower form of its top, which DFT confirmed and relaxed. For this record DFT relaxed all but the 54 held atoms of the slab's 165 (Zr₃₃F₁₃₂), in a periodic cell of 12.59 by 12.59 Å at 75° (1.54 nm²) that is 35 Å high.", "dft": "Plane-wave PAW DFT in our DFT code, with a cutoff of 570 eV (around which the plane waves fade out), the Γ point alone, Gaussian smearing of 0.02 eV and a dipole correction. Each gas is one molecule in a box, at the same cutoff. Structures were converged on r²SCAN+rVV10's own forces, to 0.03 eV/Å unless a doubt says otherwise, by our optimiser, in which a learned potential only chooses the next point. Each energy is then a single point with a search for lower electronic states, magnetic ones included. The values in HSE06-D3(BJ), rev-vdW-DF2, RPBE and ωB97M-V are such single points on r²SCAN+rVV10's structures, and not those methods' own minima or saddles. RPBE has no dispersion term, so can put a state that dispersion binds, as it does a large adsorbed molecule, far too high.", "search": "Each changed surface was searched with the potential PET-MAD-S 1.6, learned from r²SCAN without spin, with D3(BJ) added, in 144 to 480 relaxations from random starts, short hot dynamics, ligands placed anew and hops of anions. Only forms in which every ligand is whole and bonded to the reacting atom, and no other metal atom has moved by over 1.6 Å, were counted. Those counts include a deeper search, from new starts and with more moves of anions, for the surface without its Zr atom and 4 F. The vacancy was also searched without the limit on moves, which gained 0.1 eV at most. More starts were then made from these states' forms and their relatives' (with other ligands, or more or fewer, on this slab or a like one), and most were first relaxed and ranked with a second learned potential. Such a start led DFT to the given form of [the starting surface]. This record's counts and times leave out that ranking, and the starts that weren't kept. Molecules' shapes and spins were searched with the learned potential OrbMol-v2. DFT relaxed the lowest one or few of each, and its own lowest is given. A lower form may exist.", "crystal": "The bulk crystal is ZrF₄ in the space group C2/c, relaxed in r²SCAN+rVV10, with a 3×3×4 mesh of k-points."}, "known_errors": ["This sort missed our check against the temperatures at which chlorosilanes and TiCl₄ begin to etch fluoride powders, which tests only an order. Over 17 cases, the energy of an atom's whole removal from one flat face in r²SCAN+rVV10 put 28 of 38 like pairs (74%) in the measured order, where the mark was 75% and chance gives 50%. Those cases rest on seven slabs, and no other ligand or sort of surface was tested.", "A search with twice the effort and another seed led DFT to a form of one of the changed surfaces over 0.1 eV lower in 11 of 46 repeated cases (by up to 1.33 eV). Those repeats were made without any deeper search. On halides, slabs with 1.5 to 2.1 times the atoms changed 12 cases' energies by 0.076 eV on average (2.1% of their mean size), and by at most 0.22. VASP, on the same structures and where it found the same total moments, changed 26 cases' energies by 0.035 eV on average (1.3% of their mean size), and by at most 0.18. A finer k-mesh changed 24 cases' energies by 0.007 eV on average (0.2% of their mean size), and by at most 0.08.", "With two or more ligands on the atom, one search alone can miss a far lower form. ", "Molecules and crystals passed our check of the changes between like cases, against measured or tabulated enthalpies, which include the vibrations that these energies lack. r²SCAN+rVV10's mean errors, with their shares of the enthalpies' mean size, were 0.17 eV (5%) for 19 sublimations of halides, 0.10 eV (9%) for 13 gaseous dimers and adducts, 0.31 eV (33%) for 9 gas reactions that each exchange two to four F for Cl (half of it from InF₃ alone) and 0.33 eV (35%) for 4 reactions that form gaseous acetylacetonates. In the first two groups its values mostly lie above the enthalpies. On r²SCAN+rVV10's structures the four shares were 4, 8, 50 and 52% in HSE06-D3(BJ); 11, 10, 39 and 46% in rev-vdW-DF2; 43, 42, 41 and 53% in RPBE; 4, 5, 35 and 24% in ωB97M-V.", "Energies are electronic ones, extrapolated to no smearing, with no zero-point, thermal or entropy terms and no spin–orbit coupling. They hold for this slab and coverage, and the slab's size wasn't varied for this case.", "These are differences between minima. No barrier was calculated, nor any decomposition of the ligands, and each gas is the one written molecule, though some would condense or form larger ones."], "values": [{"quantity": "energy to take up the last ligand from its acid", "definition": "[the starting surface] + Hhfac → [the surface with 1 hfac on its Zr atom and 1 F fewer] + HF", "eV": {"r²SCAN+rVV10": -0.49, "HSE06-D3(BJ)": -0.62, "rev-vdW-DF2": -0.49, "RPBE": -0.37, "ωB97M-V": -0.53}, "agreement": "The 4 methods with dispersion agree on the sign, and span 0.13 eV, or 27% of r²SCAN+rVV10's value. RPBE, without dispersion, has the same sign as r²SCAN+rVV10."}, {"quantity": "energy for the atom to leave with its ligands", "definition": "[the surface with 1 hfac on its Zr atom and 1 F fewer] → [the surface without its Zr atom and 4 F] + ZrF₃(hfac)", "eV": {"r²SCAN+rVV10": 2.51, "HSE06-D3(BJ)": 2.09, "rev-vdW-DF2": 1.73, "RPBE": -0.26, "ωB97M-V": 2.52}, "agreement": "The 4 methods with dispersion agree on the sign, and span 0.79 eV, or 31% of r²SCAN+rVV10's value. RPBE, without dispersion, has the opposite sign to r²SCAN+rVV10."}, {"quantity": "energy for the atom to leave as its plain halide", "definition": "[the starting surface] → [the surface without its Zr atom and 4 F] + ZrF₄", "eV": {"r²SCAN+rVV10": 2.1, "HSE06-D3(BJ)": 1.54, "rev-vdW-DF2": 1.21, "RPBE": -0.87, "ωB97M-V": 2.12}, "agreement": "The 4 methods with dispersion agree on the sign, and span 0.91 eV, or 43% of r²SCAN+rVV10's value. RPBE, without dispersion, has the opposite sign to r²SCAN+rVV10."}, {"quantity": "energy of the whole removal from this site", "definition": "[the starting surface] + Hhfac → [the surface without its Zr atom and 4 F] + ZrF₃(hfac) + HF", "eV": {"r²SCAN+rVV10": 2.01, "HSE06-D3(BJ)": 1.47, "rev-vdW-DF2": 1.23, "RPBE": -0.63, "ωB97M-V": 2.0}, "agreement": "The 4 methods with dispersion agree on the sign, and span 0.78 eV, or 39% of r²SCAN+rVV10's value. RPBE, without dispersion, has the opposite sign to r²SCAN+rVV10."}, {"quantity": "energy of the whole removal from the bulk crystal", "definition": "[one Zr atom's share of the bulk crystal] + Hhfac → ZrF₃(hfac) + HF", "eV": {"r²SCAN+rVV10": 2.51, "HSE06-D3(BJ)": 2.22, "rev-vdW-DF2": 1.91, "RPBE": 0.61, "ωB97M-V": 2.5}, "agreement": "The 4 methods with dispersion agree on the sign, and span 0.60 eV, or 24% of r²SCAN+rVV10's value. RPBE, without dispersion, has the same sign as r²SCAN+rVV10."}], "notes": ["HSE06-D3(BJ), rev-vdW-DF2 and above all RPBE put the prepared surface below the rebuilt one, which shifts their values wherever only one side is rebuilt."], "states": {"about": "All of these are r²SCAN+rVV10's, unless a key names another method. An atom's number is its place in the cell, and a bonded neighbour is any atom within about 1.3 times the sum of the covalent radii. A slab's gap and edges are those of the whole thin slab at its k-points, surface states and underside included, so they aren't the material's own. Where a molecule has no bound empty level, its LUMO is a state of its box. The dipole is the whole cell's, and is positive where its positive end is on top. Numbers differ from state to state. Positions are those of the reacting atom, its ligands and their bonded neighbours, or of the atoms around a vacancy, with the vacuum along +z.", "each": [{"state": "the starting surface", "formula": "Zr₃₃F₁₃₂", "other_starts_relaxed_by_dft_lie_higher_by_eV": [0.06], "bonded_neighbours_Å": {"Zr161": "F164 1.88, F146 2.00, F165 2.04, F162 2.07, F141 2.07, F163 2.08"}, "bonds_that_tie_it_to_the_surface_Å": {"Zr161": [2.0, 2.04, 2.07, 2.07, 2.08]}, "bader_charges_e": {"Zr161": 2.88}, "gap_eV": {"r²SCAN+rVV10": 5.35, "HSE06-D3(BJ)": 6.89}, "band_edges_from_the_vacuum_eV": {"r²SCAN+rVV10": {"highest_filled": -10.2, "lowest_empty": -4.84}, "HSE06-D3(BJ)": {"highest_filled": -11.37, "lowest_empty": -4.48}}, "dipole_e_Å": 0.36, "positions_Å": "F141 9.02 8.54 17.37; F146 10.94 7.50 18.76; Zr161 9.47 8.69 19.39; F162 7.69 9.72 19.18; F163 10.50 10.39 18.79; F164 9.75 8.88 21.24; F165 8.31 7.00 19.41"}, {"state": "the surface with 1 hfac on its Zr atom and 1 F fewer", "formula": "Zr₃₃C₅HO₂F₁₃₇", "other_starts_relaxed_by_dft_lie_higher_by_eV": [0.07, 0.08, 0.17], "bonded_neighbours_Å": {"Zr161": "F163 1.88, F146 2.09, F164 2.15, F141 2.17, F162 2.22, O165 2.13, O177 2.14"}, "bonds_that_tie_it_to_the_surface_Å": {"Zr161": [2.09, 2.15, 2.17, 2.22]}, "ligands'_bonds_to_metal_atoms_Å": ["hfac: O165–Zr161 2.13, O177–Zr161 2.14"], "rise_from_its_starting_place_Å": 0.46, "bader_charges_e": {"Zr161": 2.85, "O165": -1.21, "O177": -1.21, "sum over the ligands": -0.64}, "gap_eV": {"r²SCAN+rVV10": 3.06, "HSE06-D3(BJ)": 3.93}, "band_edges_from_the_vacuum_eV": {"r²SCAN+rVV10": {"highest_filled": -8.01, "lowest_empty": -4.95}, "HSE06-D3(BJ)": {"highest_filled": -8.54, "lowest_empty": -4.61}}, "dipole_e_Å": 0.27, "positions_Å": "F141 8.00 9.71 18.67; F146 10.69 7.79 18.40; Zr161 9.58 8.81 19.85; F162 10.74 10.35 18.76; F163 10.76 8.13 21.15; F164 8.43 7.13 19.18; O165 9.48 10.69 20.85; C166 8.57 11.29 21.49; C167 8.90 12.76 21.82; F168 9.63 13.31 20.86; F169 9.61 12.80 22.96; F170 7.79 13.48 21.99; C171 7.39 10.73 21.95; C172 7.20 9.36 21.82; C173 6.01 8.69 22.53; F174 5.01 9.55 22.72; F175 6.42 8.26 23.74; F176 5.57 7.65 21.85; O177 7.96 8.56 21.22; H178 6.66 11.34 22.47"}, {"state": "Hhfac", "formula": "C₅H₂O₂F₆", "bonded_neighbours_Å": {"H1": "O14 1.01"}, "bader_charges_e": {"H1": 0.65, "O14": -1.16}}, {"state": "HF", "formula": "HF", "bonded_neighbours_Å": {"H1": "F2 0.92"}, "bader_charges_e": {"H1": 0.72, "F2": -0.72}}, {"state": "the surface without its Zr atom and 4 F", "formula": "Zr₃₂F₁₂₈", "other_starts_relaxed_by_dft_lie_higher_by_eV": [0.28], "bonded_neighbours_Å": {"F141": "Zr21 1.88", "F160": "Zr23 1.87", "Zr21": "F141 1.88, F142 1.91, F114 2.12, F111 2.14, F127 2.17, F110 2.21, F128 2.25", "Zr30": "F147 1.87, F128 2.02, F117 2.04, F134 2.04, F139 2.05, F109 2.12", "Zr26": "F148 1.87, F118 2.07, F122 2.08, F120 2.08, F125 2.10, F126 2.15, F121 2.20", "Zr22": "8 F at 2.07 to 2.14"}, "gap_eV": {"r²SCAN+rVV10": 5.56, "HSE06-D3(BJ)": 7.06}, "dipole_e_Å": 0.02, "positions_Å": "Zr21 5.99 9.62 17.95; Zr22 8.85 8.41 15.14; Zr26 12.36 7.21 17.04; Zr30 7.30 5.73 17.91; F141 6.92 10.15 19.50; F160 11.33 11.30 18.92"}, {"state": "ZrF₃(hfac)", "formula": "ZrC₅HO₂F₉", "other_starts_relaxed_by_dft_lie_higher_by_eV": [0.06], "bonded_neighbours_Å": {"Zr1": "F3 1.90, F2 1.90, F4 1.90, O17 2.14, O5 2.20"}, "bader_charges_e": {"Zr1": 2.76, "F2": -0.68, "F3": -0.68, "F4": -0.69, "O5": -1.22, "O17": -1.23}, "homo_lumo_gap_eV": {"r²SCAN+rVV10": 3.57, "HSE06-D3(BJ)": 4.41}, "positions_Å": "Zr1 11.34 10.57 9.67; F2 11.42 11.13 11.48; F3 12.55 9.18 9.24; F4 12.16 12.06 8.80; O5 9.87 9.05 10.25; C6 8.70 8.76 9.91; C7 8.10 7.56 10.66; F8 8.87 6.48 10.49; F9 6.86 7.27 10.24; F10 8.03 7.83 11.97; C11 7.94 9.42 8.94; C12 8.49 10.50 8.27; C13 7.67 11.23 7.20; F14 6.45 10.70 7.04; F15 7.52 12.52 7.55; F16 8.31 11.18 6.03; O17 9.65 10.99 8.44; H18 6.94 9.09 8.71"}, {"state": "ZrF₄", "formula": "ZrF₄", "bonded_neighbours_Å": {"Zr1": "F5 1.90, F3 1.90, F2 1.90, F4 1.90"}, "bader_charges_e": {"Zr1": 2.75, "F5": -0.69}}]}, "run_times": ["r²SCAN+rVV10 relaxation in our DFT code, with the learned potential PET-MAD choosing the steps, 10 runs (160 to 178 atoms): 61 to 643 s each on 16 vCPUs (AMD EPYC, AMD EPYC 9755, Intel Xeon).", "r²SCAN+rVV10 single point in our DFT code, with a search for lower electronic states, 10 runs (160 to 178 atoms): 142 to 495 s each on 16 vCPUs (AMD EPYC, AMD EPYC 9755, Intel Xeon).", "search for low forms with the learned potential PET-MAD and D3(BJ), 5 runs (160 to 178 atoms): 2,609 to 4,687 s each on 16 vCPUs (AMD EPYC, Intel Xeon).", "search for low forms with the learned potential PET-MAD and D3(BJ) (165 atoms): 3,458 s on 32 vCPUs (AMD EPYC).", "rev-vdW-DF2 single point in our DFT code, with a search for lower electronic states, 4 runs (160 to 178 atoms): 96 to 187 s each on 16 vCPUs (AMD EPYC, AMD EPYC 9755).", "RPBE single point in our DFT code, with a search for lower electronic states, 4 runs (160 to 178 atoms): 77 to 146 s each on 16 vCPUs (AMD EPYC, AMD EPYC 9755, Intel Xeon).", "HSE06-D3(BJ) single point in our DFT code, with a search for lower electronic states (165 atoms): 23 s on one H100.", "ωB97M-V single point in our DFT code, with a search for lower electronic states (165 atoms): 79 s on one H100.", "HSE06-D3(BJ) single point in our DFT code, with a search for lower electronic states, 3 runs (160 to 178 atoms): 21 to 27 s each on one H200.", "ωB97M-V single point in our DFT code, with a search for lower electronic states, 3 runs (160 to 178 atoms): 59 to 81 s each on one H200.", "search for a molecule's low forms with the learned potential OrbMol-v2, 4 runs (2 to 18 atoms): 13 to 82 s each on 8 vCPUs (AMD EPYC, Intel Xeon).", "r²SCAN+rVV10 relaxation of a molecule in our DFT code, with the learned potential OrbMol-v2 choosing the steps, 5 runs (2 to 18 atoms): 12 to 40 s each on 16 vCPUs (AMD EPYC).", "r²SCAN+rVV10 single point of a molecule in our DFT code, with a search for lower electronic states, 3 runs (15 to 18 atoms): 29 to 68 s each on 16 vCPUs (AMD EPYC).", "rev-vdW-DF2 single point of a molecule in our DFT code, with a search for lower electronic states, 2 runs (15 to 18 atoms): 20 to 31 s each on 16 vCPUs (AMD EPYC).", "RPBE single point of a molecule in our DFT code, with a search for lower electronic states, 2 runs (15 to 18 atoms): 13 to 21 s each on 16 vCPUs (AMD EPYC).", "HSE06-D3(BJ) single point of a molecule in our DFT code, with a search for lower electronic states, 2 runs (5 to 15 atoms): 12 to 19 s each on one H200.", "ωB97M-V single point of a molecule in our DFT code, with a search for lower electronic states, 2 runs (5 to 15 atoms): 14 to 22 s each on one H200.", "r²SCAN+rVV10 single point of a molecule in our DFT code, with a search for lower electronic states, 2 runs (2 to 5 atoms): 32 to 44 s each on 8 vCPUs (AMD EPYC).", "rev-vdW-DF2 single point of a molecule in our DFT code, with a search for lower electronic states, 2 runs (2 to 5 atoms): 18 to 20 s each on 8 vCPUs (AMD EPYC).", "RPBE single point of a molecule in our DFT code, with a search for lower electronic states, 2 runs (2 to 5 atoms): 9 to 12 s each on 8 vCPUs (AMD EPYC).", "HSE06-D3(BJ) single point of a molecule in our DFT code, with a search for lower electronic states (2 atoms): 19 s on 8 vCPUs (AMD EPYC).", "ωB97M-V single point of a molecule in our DFT code, with a search for lower electronic states (2 atoms): 66 s on 8 vCPUs (AMD EPYC).", "HSE06-D3(BJ) single point of a molecule in our DFT code, with a search for lower electronic states (18 atoms): 14 s on one H100.", "ωB97M-V single point of a molecule in our DFT code, with a search for lower electronic states (18 atoms): 25 s on one H100.", "r²SCAN+rVV10 single point of the bulk crystal in our DFT code, with a search for lower electronic states (30 atoms): 18 s on 16 vCPUs (AMD EPYC).", "rev-vdW-DF2 single point of the bulk crystal in our DFT code, with a search for lower electronic states (30 atoms): 11 s on 16 vCPUs (AMD EPYC).", "RPBE single point of the bulk crystal in our DFT code, with a search for lower electronic states (30 atoms): 10 s on 16 vCPUs (AMD EPYC).", "HSE06-D3(BJ) single point of the bulk crystal in our DFT code, with a search for lower electronic states (30 atoms): 23 s on one H200.", "ωB97M-V single point of the bulk crystal in our DFT code, with a search for lower electronic states (30 atoms): 36 s on one H200."]}